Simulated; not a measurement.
{"formula": "Mg3Cu2", "space_group": "P4/mbm", "property": "relaxed structure and formation energy", "method": {"name": "r²SCAN", "program": "dft", "known_error": "On alloys and other crystals with few anions or none in our tests, it missed measured formation enthalpies by 0.05 eV per atom and volumes by 1.5% on average. Its competing phases and elements may have used any of our builds. Put on one zero, their energies agreed within 0.13 meV per atom in nine of ten, but about one magnetic run in fifty ended in another state."}, "notes": ["A learned potential took the relaxation's first steps, and DFT finished it. No distortion of lower symmetry was looked for, except any that an order of spins or orbitals brings, so the crystal may be unstable against one.", "The hull is built from a list of measured and predicted phases of these elements, in the same method. Most of those were relaxed by a learned potential and then loosely by DFT, which in a few left the potential's cell as it was.", "In our tests the cohesive energies of 22 transition metals missed by 0.4 eV per atom on average, and a compound carries its elements' errors in proportion.", "The states at the Fermi level are averaged over about 0.1 eV.", "A label such as Mg1 counts that element's sites, in the structure's order.", "The formation energy is relative to hcp Mg and fcc Cu.", "Our list of phases has no other structure of this formula, so none was compared."], "structure": {"cell": {"a": 7.243, "c": 3.223}, "sites": [["Mg", "2a", 0, 0, 0], ["Mg", "4h", 0.1649, 0.6649, 0.5], ["Cu", "4g", 0.3733, 0.8733, 0]], "relaxed_in": "r²SCAN", "before_relaxation": {"source": "a calculated one from the Alexandria database", "space_group": "P4/mbm", "cell": {"a": 7.233, "c": 3.315}, "sites": [["Mg", "2a", 0, 0, 0], ["Mg", "4h", 0.1642, 0.6642, 0.5], ["Cu", "4g", 0.3713, 0.8713, 0]]}}, "values": {"formation_energy_eV_per_atom": -0.047, "energy_above_hull_meV_per_atom": 54, "cohesive_energy_eV_per_atom": 2.63, "band_gap_eV": 0.0, "states_at_fermi_level_per_eV_per_atom": 0.26, "unenhanced_sommerfeld_coefficient_mJ_per_K2_per_mol_of_atoms": 0.62, "density_g_per_cm3": 3.93, "volume_Å3_per_atom": 16.91, "magnetic_order": "none", "dimensions_of_bonding": 3, "is_polar": false, "nearest_neighbours_Å": {"Cu–Cu": 2.6, "Mg–Cu": 2.67}, "neighbours": {"Mg1": "4 Cu at 2.86 Å and 10 Mg (8 at 3.15 and 2 at 3.22 Å)", "Mg2": "6 Cu at 2.67 Å and 6 Mg (4 at 3.15 and 2 at 3.22 Å)", "Cu": "1 Cu at 2.60 Å and 8 Mg (6 at 2.67 and 2 at 2.86 Å)"}, "lowest_mixture_of_other_formulas": [{"formula": "Mg2Cu", "space_group": "Fddd", "share_of_atoms": 0.8, "formation_energy_eV_per_atom": -0.095, "structure_is_from": "the Materials Project"}, {"formula": "MgCu2", "space_group": "Fd-3m", "share_of_atoms": 0.2, "formation_energy_eV_per_atom": -0.126, "structure_is_from": "the Materials Project"}], "energy_above_that_mixture_meV_per_atom": 54}, "notes_on_the_results": {"notes": ["The relaxed crystal is itself among the listed phases, one from Alexandria.", "No lower state came from starting with parallel spins."]}, "run_times": {"relaxation_and_ground_state": ["The learned potential PET-MAD, first guess at the structure, which DFT may not use (10 atoms): 10 s on 4 vCPUs (AMD EPYC).", "r²SCAN single point, 5 runs (10 atoms): from 7 s (192 k-points, light settings) to 18 s (500 k-points) on 4 vCPUs (AMD EPYC), summing to 61 s.", "r²SCAN relaxation (10 atoms, 216 k-points, 4 steps): 11 s on 4 vCPUs (AMD EPYC).", "r²SCAN relaxation (10 atoms, 500 k-points, 6 steps): 10 s on 16 vCPUs (AMD EPYC).", "r²SCAN single point with band energies (10 atoms, 252 k-points, bands at 148 k-points): 7 s on 16 vCPUs (AMD EPYC).", "Together these used 10 vCPU-minutes."]}}